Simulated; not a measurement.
{"formula": "Ca2MnRh3As4", "space_group": "P-4m2", "property": "relaxed structure and formation energy", "method": {"name": "r²SCAN", "program": "dft", "known_error": "On magnetic metals in our tests, it missed measured formation enthalpies by 0.08 eV per atom and volumes by 2% on average. Its competing phases and elements may have used any of our builds. Put on one zero, their energies agreed within 0.13 meV per atom in nine of ten, but about one magnetic run in fifty ended in another state."}, "notes": ["A learned potential took the relaxation's first steps, and DFT finished it. No distortion of lower symmetry was looked for, except any that an order of spins or orbitals brings, so the crystal may be unstable against one.", "The hull is built from a list of measured and predicted phases of these elements, in the same method. Most of those were relaxed by a learned potential and then loosely by DFT, which in a few left the potential's cell as it was.", "In our tests the cohesive energies of 22 transition metals missed by 0.4 eV per atom on average, and a compound carries its elements' errors in proportion.", "The states at the Fermi level are averaged over about 0.1 eV.", "A label such as Rh1 counts that element's sites, in the structure's order.", "Our list of phases has no other structure of this formula, so none was compared.", "r²SCAN can give a metal moments that are too large, or that the real one lacks, and can choose the wrong order."], "caution": "Some of these results are doubtful; see the notes after them.", "structure": {"cell": {"a": 4.237, "c": 10.195}, "sites": [["Ca", "2g", 0, 0.5, 0.2569], ["Mn", "1a", 0, 0, 0], ["Rh", "1b", 0.5, 0.5, 0], ["Rh", "2g", 0, 0.5, 0.6182], ["As", "1c", 0.5, 0.5, 0.5], ["As", "1d", 0, 0, 0.5], ["As", "2g", 0, 0.5, 0.8597]], "relaxed_in": "r²SCAN", "before_relaxation": {"source": "a calculated one from the Alexandria database", "space_group": "P-4m2", "cell": {"a": 4.245, "c": 10.293}, "sites": [["Ca", "2g", 0, 0.5, 0.2554], ["Mn", "1a", 0, 0, 0], ["Rh", "1b", 0.5, 0.5, 0], ["Rh", "2g", 0, 0.5, 0.6248], ["As", "1c", 0.5, 0.5, 0.5], ["As", "1d", 0, 0, 0.5], ["As", "2g", 0, 0.5, 0.8655]]}}, "values": {"formation_energy_eV_per_atom": -0.802, "energy_above_hull_meV_per_atom": 89, "cohesive_energy_eV_per_atom": 4.32, "band_gap_eV": 0.0, "states_at_fermi_level_per_eV_per_atom": 0.6, "unenhanced_sommerfeld_coefficient_mJ_per_K2_per_mol_of_atoms": 1.4, "density_g_per_cm3": 6.75, "volume_Å3_per_atom": 18.3, "magnetic_order": "antiferromagnetic", "kind_of_order_is_decided_in_this_method": true, "net_moment_μB_per_formula_unit": 0.0, "dimensions_of_bonding": 3, "is_polar": false, "nearest_neighbours_Å": {"Rh–As": 2.44, "Mn–As": 2.56, "Ca–As": 3.22}, "neighbours": {"Ca": "8 As (4 at 3.22 and 4 at 3.26 Å) and 4 Rh at 3.25 Å", "Mn": "4 As at 2.56 Å and 4 Rh at 3.00 Å [MnAs₄ tetrahedron]", "Rh1": "4 As at 2.56 Å and 4 Mn at 3.00 Å [RhAs₄ tetrahedron]", "Rh2": "5 As (4 at 2.44 and 1 at 2.46 Å) [distorted RhAs₅ square pyramid]", "As1 and As2": "4 Rh at 2.44 Å and 4 Ca at 3.26 Å", "As3": "3 Rh (1 at 2.46 and 2 at 2.56 Å), 2 Mn at 2.56 Å and 4 Ca at 3.22 Å"}, "shortest_distances_of_other_pairs_Å": {"Ca–Mn": 3.37, "Rh–Rh": 3.85}, "lowest_mixture_of_other_formulas": [{"formula": "Ca5Rh19As12", "space_group": "P-62m", "share_of_atoms": 0.523, "formation_energy_eV_per_atom": -0.804, "structure_is_by_analogy": true}, {"formula": "CaMn2As2", "space_group": "P-3m1", "share_of_atoms": 0.25, "formation_energy_eV_per_atom": -0.918, "structure_is_from": "the Materials Project"}, {"formula": "CaAs", "space_group": "P-62m", "share_of_atoms": 0.155, "formation_energy_eV_per_atom": -1.288, "structure_is_from": "the Materials Project"}, {"formula": "RhAs2", "space_group": "P2_1/c", "share_of_atoms": 0.073, "formation_energy_eV_per_atom": -0.568, "structure_is_from": "the Materials Project"}], "energy_above_that_mixture_meV_per_atom": 89}, "notes_on_the_results": {"notes": ["Through its 8 As, Ca shares faces with 4 Ca and 5 Rh, edges with 4 Ca, 2 Mn and 2 Rh, and corners with 4 Ca, 4 Mn and 8 Rh. Through its 4 As, Mn shares edges with 4 Ca and 4 Rh, and corners with 8 Ca, 4 Mn (Mn–As–Mn 112°) and 4 Rh. Through its 4 As, Rh1 shares edges with 4 Ca and 4 Mn, and corners with 8 Ca and 8 Rh (Rh–As–Rh 112 to 124°). Through its 5 As, Rh2 shares faces with 5 Ca, edges with 4 Rh, and corners with 4 Ca, 2 Mn and 6 Rh (Rh–As–Rh 121 to 124°).", "The formation energy is relative to fcc Ca, antiferromagnetic δ-Mn (lower in r²SCAN than its usual form), fcc Rh and black As (not its usual form).", "In its magnetic order, a distortion strains the crystal by up to 0.3% and shifts atoms by up to 0.02 Å, which is averaged out in the structure that is given."]}, "run_times": {"relaxation_and_ground_state": ["The learned potential PET-OMat, first guess at the structure, which DFT may not use (10 atoms): 8 s on 4 vCPUs (AMD EPYC).", "r²SCAN single point, 3 runs (10 atoms, spin-polarised): from 20 s (64 k-points) to 31 s (392 k-points, light settings) on 4 vCPUs (AMD EPYC), summing to 76 s.", "r²SCAN single point, 10 runs (spin-polarised): from 12 s (20 atoms, 128 k-points, light settings) to 99 s (40 atoms, 98 k-points, light settings) on 16 vCPUs (AMD EPYC), summing to 5.8 min.", "r²SCAN relaxation, 3 runs (spin-polarised): from 20 s (10 atoms, 200 k-points, 6 steps) to 63 s (20 atoms, 112 k-points, 6 steps) on 16 vCPUs (AMD EPYC), summing to 2.1 min.", "r²SCAN single point with band energies (20 atoms, 256 k-points, bands at 113 k-points, spin-polarised): 1.9 min on 16 vCPUs (AMD EPYC).", "Together these used 2.7 vCPU-hours."]}}